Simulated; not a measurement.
{"formula": "Bi2NiScO6", "space_group": "Pc", "property": "Bader charges", "method": {"name": "r²SCAN+U (U = 2.4 eV on Ni), with Bader's analysis of the density", "program": "our DFT code", "known_error": "In our tests on over 100 crystals, our DFT code's and VASP's mean charges of an element differed by 0.01 e in the median, and by about 0.3 e at most, in perchlorates, where our DFT code's match a calculation with all the electrons."}, "notes": ["Sites are numbered by element in the order of the structure's list, and are given only where an element's atoms differ by 0.05 e or more.", "A Bader charge is not an oxidation state: in a salt it's usually smaller, and in an alloy it also counts how the atoms share the space.", "Our own script averages the atoms' charges, and gives any maximum of the density on a bond between two like atoms of a non-metal or metalloid to those atoms.", "The values leave out spin–orbit coupling.", "The remaining notes are on the crystal's structure and ground state.", "In our tests on oxides of divalent Mn or Ni, the gap in r²SCAN with a U was mostly too narrow, by up to 1.8 eV.", "r²SCAN+U can choose the wrong magnetic order, or give one to a crystal that really has none."], "structure": {"cell": {"a": 5.439, "b": 5.808, "c": 9.57, "beta": 124.55}, "sites": [["Bi", "2a", 0, 0.1926, 0], ["Bi", "2a", 0.4558, 0.2934, 0.4772], ["Ni", "2a", 0.7171, 0.255, 0.2279], ["Sc", "2a", 0.2192, 0.2488, 0.7326], ["O", "2a", 0.0838, 0.0745, 0.269], ["O", "2a", 0.3388, 0.4399, 0.1768], ["O", "2a", 0.4477, 0.0374, 0.6558], ["O", "2a", 0.5966, 0.2895, 0.9811], ["O", "2a", 0.8481, 0.1955, 0.4745], ["O", "2a", 0.9465, 0.4209, 0.7888]], "relaxed_in": "r²SCAN+U (U = 2.4 eV on Ni)", "starting_structure": "a calculated one from the Alexandria database"}, "values": {"mean_charges_e": {"Bi": 2.03, "Ni": 1.35, "Sc": 2.08, "O": -1.25}, "charges_of_unlike_sites_e": {"Bi1": 2.11, "Bi2": 1.94, "O1": -1.28, "O2": -1.25, "O3": -1.25, "O4": -1.24, "O5": -1.24, "O6": -1.22}, "mean_basin_volumes_Å3": {"Bi": 16.2, "Ni": 8.8, "Sc": 8.2, "O": 12.5}}, "ground_state": {"method": "r²SCAN+U", "program": "our DFT code", "energy_above_hull_meV_per_atom": 85, "magnetic_order": "antiferromagnetic"}, "notes_on_the_results": {"notes": ["The remaining notes are on the crystal's structure and ground state.", "The crystal's relaxation began in space group P2_1/c with 20 atoms in the primitive cell, and didn't keep that symmetry.", "Against the structure on which the magnetic orders were first compared, the lowest one's relaxation shifts atoms by up to 0.21 Å."]}, "run_times": {"this_property": ["Our DFT code, r²SCAN+U single point with Bader charges (40 atoms, 240 k-points, spin-polarised): 9.6 min on 32 vCPUs (AMD EPYC)."]}}